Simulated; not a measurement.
{"formula": "K2CeBiSe4", "space_group": "P2/m", "property": "magnetic ground state among collinear orders", "method": {"name": "r²SCAN+rVV10", "program": "dft", "known_error": "On compounds of Ce, Yb and the actinides in our tests, it told rightly whether a magnet has a net moment or is an antiferromagnet in 29 of 41, and gave moments to 30 of 43 that have no magnetic order. Its competing phases and elements may have used any of our builds. Put on one zero, their energies agreed within 0.13 meV per atom in nine of ten, but about one magnetic run in fifty ended in another state."}, "notes": ["The moments are spins alone, and a site's is that within a sphere whose radius is about 0.4 of its atom's shortest bond.", "r²SCAN leaves the 4f electron of trivalent Ce at the Fermi level, which can make an insulator a metal. A partly filled 4f shell has several states in r²SCAN, and a calculation can end in one that is up to 0.1 eV per atom above the lowest.", "The ground state leaves out spin–orbit coupling, which may narrow or close its gap.", "Beside the open 4f shell of trivalent Ce, Eu or Yb, the gap in r²SCAN+rVV10 usually opens at the 4f levels, and was 4 to 8 times too narrow in our tests on five oxides.", "The moment on Ce is the spin alone, without the orbital moment, which opposes the spin and is usually larger."], "caution": "Some of these results are doubtful; see the notes after them.", "values": {"magnetic_order": "antiferromagnetic", "kind_of_order_is_decided_in_this_method": false, "net_moment_μB_per_formula_unit": 0.0, "site_moments_μB": {"Ce": [1.02, -1.02]}, "list_of_orders": [{"order": "the ground state's order (spins opposed in all of the Ce–Ce pairs at 4.32 Å, all at 7.48 Å and all at 7.97 Å)", "energy_meV_per_magnetic_atom": -0.9}, {"order": "spins opposed in all of the Ce–Ce pairs at 4.32 Å, all at 7.48 Å and none at 7.97 Å", "energy_meV_per_magnetic_atom": -0.6}, {"order": "spins opposed in none of the Ce–Ce pairs at 4.32 Å, all at 7.48 Å and none at 7.97 Å", "energy_meV_per_magnetic_atom": -0.3}, {"order": "spins opposed in none of the Ce–Ce pairs at 4.32 Å, none at 7.48 Å and all at 7.97 Å", "energy_meV_per_magnetic_atom": -0.3}, {"order": "parallel spins", "energy_meV_per_magnetic_atom": 0}]}, "structure": {"cell": {"a": 7.475, "b": 4.317, "c": 7.971, "beta": 108.2}, "sites": [["K", "1a", 0, 0, 0], ["K", "1e", 0.5, 0.5, 0], ["Ce", "1f", 0, 0.5, 0.5], ["Bi", "1g", 0.5, 0, 0.5], ["Se", "2m", 0.2403, 0, 0.7149], ["Se", "2n", 0.2635, 0.5, 0.2849]], "relaxed_in": "r²SCAN+rVV10", "starting_structure": "a calculated one from the Alexandria database"}, "ground_state": {"method": "r²SCAN+rVV10", "program": "dft", "energy_above_hull_meV_per_atom": 1}, "notes_on_the_results": {"notes": ["By their coarse meshes of k-points, the list's energies can be several meV off.", "The lowest orders that were compared lie within 1 meV per magnetic atom of each other, so in this method the crystal would order only below about 10 K, if at all, unless other pairs of spins couple more strongly.", "The magnetic order is undecided, since the states that were compared may fill their orbitals differently. The values are for the one that ends lowest. Spins are opposed in all of the Ce–Ce pairs at 4.32 Å. The spins form alternating (1 1 −1) layers, 3.6 Å apart.", "This is the lowest state found from nine collinear starts. The list's distances and energies, per Ce, are from rougher runs with fewer k-points, on the structure relaxed from parallel spins. With the full k-points, and relaxed only where that promised a gain, this state lies 199 meV per Ce below parallel spins. Relaxing this order promised next to no gain, so its structure is the one to which the parallel start relaxed. The list leaves out further states, from −0.3 up.", "In our runs on such 4f spins, the parallel order and the best opposed one mostly lie within a few meV, so a difference this large probably comes from another filling of the 4f orbitals. So the order is in doubt.", "Its bands and formation energy have no values with spin–orbit coupling, since the further runs for that didn't find the crystal's gap again, even without the coupling.", "The sizes of their spin moments in μB with the coupling, and in brackets without it, are: Ce 1.00 (0.99)."]}}